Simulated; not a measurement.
{"formula": "Na2FeAtO6", "space_group": "P2_1/c", "property": "magnetic ground state among collinear orders", "method": {"name": "r²SCAN+U (U = 2.5 eV on Fe)", "program": "dft", "known_error": "On oxides and halides with a U in our tests, it told rightly whether a magnet has a net moment or is an antiferromagnet in 158 of 184, missed measured ordered moments by 0.3 μB on average, and gave an order to 10 of 11 that really have none."}, "notes": ["The moments are spins alone, and a site's is that within a sphere whose radius is about 0.4 of its atom's shortest bond.", "A label such as O1 counts that element's sites, in the structure's order.", "The values with spin–orbit coupling rest on a further run, with no atom moved and the spins started along c. All the others leave it out.", "Nearly all the compounds of At from which the hull is built are copies of like elements' compounds, so a missing competing phase is likelier than usual.", "Spin–orbit coupling, left out unless a result names it, is strong in At. In our r²SCAN tests it raised four astatides' formation energies by 0.2 eV per At atom, lowered KAtF₄'s by as much, and narrowed the astatides' gaps by up to 0.9 eV.", "In our tests on oxides, the gap in r²SCAN with a U missed measured ones by 0.5 eV on average, and was about as often too wide as too narrow."], "caution": "Some of these results are doubtful; see the notes after them.", "structure": {"cell": {"a": 5.448, "b": 5.519, "c": 9.468, "beta": 124.92}, "sites": [["Na", "4e", 0.239, 0.0415, 0.7485], ["Fe", "2a", 0, 0, 0], ["At", "2d", 0.5, 0, 0.5], ["O", "4e", 0.1586, 0.2072, 0.4551], ["O", "4e", 0.2504, 0.7052, 0.4538], ["O", "4e", 0.3387, 0.0248, 0.2498]], "relaxed_in": "r²SCAN+U (U = 2.5 eV on Fe)", "starting_structure": "a guess, made by putting other elements into another crystal's structure, with its cell estimated from like compounds, by learned potentials and a fit to DFT's volumes"}, "values": {"magnetic_order": "antiferromagnetic", "kind_of_order_is_decided_in_this_method": true, "net_moment_μB_per_formula_unit": 0.0, "site_moments_μB": {"Fe": [3.91, -3.91], "O1": [0.05, -0.05, 0.0], "O2": [0.05, -0.05, 0.0], "O3": [0.05, -0.05]}, "with_spin_orbit": {"sizes_of_spin_moments_μB": {"Fe": 3.9}}, "without_it_on_the_same_k_points": {"sizes_of_spin_moments_μB": {"Fe": 3.91}}, "list_of_orders": [{"order": "the ground state's order (spins opposed in all of the Fe–Fe pairs at 5.45 Å, half at 5.48 Å, half at 5.50 Å and all at 5.53 Å)", "energy_meV_per_magnetic_atom": -66}, {"order": "spins opposed in none of the Fe–Fe pairs at 5.45 Å, all at 5.48 Å, all at 5.50 Å and none at 5.53 Å", "energy_meV_per_magnetic_atom": -65}, {"order": "spins opposed in none of the Fe–Fe pairs at 5.45 Å, half at 5.48 Å, half at 5.50 Å and all at 5.53 Å", "energy_meV_per_magnetic_atom": -44}, {"order": "spins opposed in all of the Fe–Fe pairs at 5.45 Å, half at 5.48 Å, half at 5.50 Å and none at 5.53 Å", "energy_meV_per_magnetic_atom": -38}, {"order": "parallel spins", "energy_meV_per_magnetic_atom": 0}]}, "ground_state": {"method": "r²SCAN+U", "program": "dft", "energy_above_hull_meV_per_atom": 66}, "notes_on_the_results": {"notes": ["By their coarse meshes of k-points, the list's energies can be several meV off.", "Spins are opposed in all of the Fe–Fe pairs at 5.45 Å and in half at 5.49 Å. The spins form alternating (1 1 −1) layers, 3.9 Å apart.", "This is the lowest state found from nine collinear starts. The list's distances and energies, per Fe, are from rougher runs with fewer k-points, on the structure relaxed from parallel spins. With the two compared states relaxed and with the full k-points, this state lies 71 meV per Fe below parallel spins. The list leaves out further states, from −32 up.", "The ground state's band edges weren't searched for again with spin–orbit coupling, so its gap with that may be too wide."]}}